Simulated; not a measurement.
{"formula": "CaAgAl2", "space_group": "R-3m", "property": "relaxed structure and formation energy", "method": {"name": "r²SCAN", "program": "dft", "known_error": "On alloys and other crystals with few anions or none in our tests, it missed measured formation enthalpies by 0.05 eV per atom and volumes by 1.5% on average. Its competing phases and elements may have used one too. Put on one zero, their energies agreed within 0.13 meV per atom in nine of ten, but about one magnetic run in fifty ended in another state."}, "notes": ["A learned potential took the relaxation's first steps, and DFT finished it. No distortion of lower symmetry was looked for, except any that an order of spins or orbitals brings, so the crystal may be unstable against one.", "The hull is built from a list of measured and predicted phases of these elements, in the same method. Most of those were relaxed by a learned potential and then loosely by DFT, which in a few left the potential's cell as it was.", "In our tests the cohesive energies of 22 transition metals missed by 0.4 eV per atom on average, and a compound carries its elements' errors in proportion.", "The states at the Fermi level are averaged over about 0.1 eV.", "A label such as Ca1 counts that element's sites, in the structure's order.", "The formation energy is relative to fcc Ca, fcc Ag and fcc Al."], "caution": "Some of these results are doubtful; see the notes after them.", "values": {"formation_energy_eV_per_atom": -0.334, "energy_above_hull_meV_per_atom": 1, "cohesive_energy_eV_per_atom": 3.37, "band_gap_eV": 0.0, "states_at_fermi_level_per_eV_per_atom": 0.36, "unenhanced_sommerfeld_coefficient_mJ_per_K2_per_mol_of_atoms": 0.86, "density_g_per_cm3": 4.16, "volume_Å3_per_atom": 20.13, "magnetic_order": "none", "dimensions_of_bonding": 3, "is_polar": false, "nearest_neighbours_Å": {"Ag–Al": 2.7, "Ca–Ag": 3.23, "Ca–Al": 3.24}, "neighbours": {"Ca1": "6 Ag at 3.23 Å, 12 Al at 3.56 Å and 2 Ca at 3.85 Å", "Ca2": "9 Al (6 at 3.24 and 3 at 3.30 Å), 3 Ag at 3.28 Å and 4 Ca (3 at 3.46 and 1 at 3.85 Å)", "Ag1": "6 Al at 2.79 Å and 6 Ca at 3.28 Å [icosahedron]", "Ag2": "6 Al (3 at 2.70 and 3 at 2.76 Å), 3 Ca at 3.23 Å and 3 Ag at 3.23 Å", "Al": "3 Ag (1 at 2.70, 1 at 2.76 and 1 at 2.79 Å), 4 Al (2 at 2.75 and 2 at 2.83 Å) and 5 Ca (2 at 3.24, 1 at 3.30 and 2 at 3.56 Å) [icosahedron]"}, "lowest_mixture_of_other_formulas": [{"formula": "Ca2AgAl3", "space_group": "P6_3/mmc", "share_of_atoms": 0.5, "formation_energy_eV_per_atom": -0.367, "structure_is_from": "Alexandria"}, {"formula": "CaAg2Al3", "space_group": "P6/mmm", "share_of_atoms": 0.5, "formation_energy_eV_per_atom": -0.302, "structure_is_from": "Alexandria"}], "energy_above_that_mixture_meV_per_atom": 1}, "structure": {"cell": {"a": 5.587, "c": 26.81}, "sites": [["Ca", "3a", 0, 0, 0], ["Ca", "6c", 0, 0, 0.1435], ["Ag", "3b", 0, 0, 0.5], ["Ag", "6c", 0, 0, 0.3352], ["Al", "18h", 0.1644, 0.8356, 0.2512]], "relaxed_in": "r²SCAN", "before_relaxation": {"source": "a guess, made by putting other elements into another crystal's structure, and relaxing or resizing it with learned potentials", "space_group": "R-3m", "cell": {"a": 5.617, "c": 26.757}, "sites": [["Ca", "3a", 0, 0, 0], ["Ca", "6c", 0, 0, 0.1428], ["Ag", "3b", 0, 0, 0.5], ["Ag", "6c", 0, 0, 0.3355], ["Al", "18h", 0.1644, 0.8356, 0.2512]]}}, "notes_on_the_results": {"notes": ["Learned potentials relaxed some other structures of this formula and put them higher, and DFT didn't calculate them, so one may still be lower. The nearest is in space group Cmcm, and is estimated to lie about 20 meV per atom higher.", "The relaxed crystal is itself among the listed phases, one built by analogy with a form of PrAgAl₂.", "No moments survive from a start with parallel spins."]}, "run_times": {"relaxation_and_ground_state": ["The learned potential PET-MAD, first guess at the structure, which DFT may not use (12 atoms): 9 s on 4 vCPUs (Intel Xeon).", "r²SCAN single point, 4 runs (12 atoms): from 8 s (196 k-points, light settings) to 19 s (196 k-points, spin-polarised, light settings) on 4 vCPUs (AMD EPYC), summing to 60 s.", "r²SCAN relaxation, 2 runs (12 atoms): 9 s (196 k-points, 5 steps) and 12 s (392 k-points, 4 steps) on 16 vCPUs (AMD EPYC).", "r²SCAN single point with band energies (12 atoms, 196 k-points, bands at 98 k-points): 14 s on 16 vCPUs (AMD EPYC).", "Together these used 14 vCPU-minutes."]}}